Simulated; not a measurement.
{"property": "binding of a point defect to a dislocation", "host": "Ge", "host_structure": "diamond-cubic", "dislocation": "30° Shockley partial", "burgers_vector": "1/6⟨112⟩, 2.32 Å long", "line": "⟨110⟩", "glide_plane": "{111}", "form": "glide set, with its core atoms paired along the line", "defect": "Mn in place of Ge", "series": ["Substitutes for Ge, and its vacancy, at the 30° Shockley partial in Ge, by defect", "Mn in place of Ge at the dislocations of Ge, by dislocation", "Substitutional Mn at the 30° Shockley partial in diamond-cubic elements, by host"], "definition": "The defect's energy in the perfect crystal less that at its best place found at the core, each over the same cell without it, so that a positive value means attraction. The defect is defined by the atoms added and removed, and may take any shape. The main value has the Fermi level at the middle of each method's own gap, and on each side the charge that HSE06 makes stable there, among those found. The cores' own bands keep their filling.", "cell": "A periodic cell of 576 atoms, 16.1 Å long along the line, has two straight dislocations of opposite sign, joined by a ribbon of intrinsic stacking fault. Each lies 19 Å from the nearest other, and the cell was strained to cancel its mean stress, except along the line. One dislocation takes the defect.", "method": "Plane-wave PAW DFT in our DFT code, at 0 K, with no vibrations or spin–orbit coupling. Every run has a cutoff of 330 eV (the middle of its fade, and below the program's default for many elements), with our DFT code's larger frozen core for Ge, and Gaussian smearing of 0.01 eV. r²SCAN relaxed the structures, at its own lattice. The values in HSE06 and a dielectric-dependent r²SCAN hybrid (5.6% exact exchange, which is 1/ε∞ in r²SCAN) are single points on those. Each supercell's energy follows our DFT code's search for lower electronic states, magnetic ones included. The reference is a perfect supercell of 576 atoms with the same length along the line. Forces are under 0.02 eV/Å, at the k-point (¼, ¼, ¼). Charged cells have Kumagai and Oba's correction, with r²SCAN's static permittivity (a mean of 17.7), and the two cells are aligned by the potential at the atoms farthest from the cores. A charge counts only where our own test finds its carriers bound to the defect, and not spread through the cell or along a core. A carrier that only a hybrid's own relaxation would trap is missed.", "search": "At the core the learned potential PET-OMat made 79 relaxations, from unlike sites and from random leaps. At each charge of the main search another learned potential relaxed 59 starts. DFT relaxed 21 structures: the lowest of those and some sites picked for their strain or bonding, and at other charges its own lowest and some with a bond opened, and some for their likeness to the crystal's best. The perfect crystal was searched likewise, with 5 in DFT.", "known_errors": "This kind of calculation missed its small check against measurements. In Si, r²SCAN binds neutral O 44% and neutral B 90% more strongly than measured, and neutral Au 53% more weakly, though measurements average over sites. A weaker check of sites, mostly against images of nitride alloys, passed with 9 of 10: in eight cases in GaN, AlN and diamond (four from one experiment) r²SCAN puts the solute on the observed side of the core, as its size alone would, and in GaN it picks the dislocation that gathers more Al, but not the one that gathers more Mg. Binding energies in other hosts, and the charge levels, are unchecked. In 15 repeats, a cell with 1.8 times the atoms changed r²SCAN's binding by 0.025 eV (3%) on average, and by up to 0.08 eV (20%) for a charged dopant in GaAs. In 5, a longer line changed it by 0.016 eV (1%) on average. In 29 random cases, two searches from different seeds, one twice as wide and neither with exchanges of atoms, gave main values within 0.05 eV in 25. For a vacancy and an interstitial in SiC they differed by 0.6 and 0.7 eV (19 and 66%). In 6 cases the energy at some charge differed by over 0.1 eV, so the other charges and the levels are less sure. On 67 bindings in 14 semiconductors, r²SCAN in VASP differed by 0.024 eV (2%) on average, and at most by 0.18 eV (43%), for Cu in InP. That leaves out five in which VASP ended in another spin state, and those in which it gave no value. In 58 tests of r²SCAN, PBEsol and RPBE on small cells, these settings gave forces within 0.5% of those at 600 eV with the default cores.", "doubts": ["Some of these results are doubtful; see the notes after them."], "charge": {"at_the_core": -1, "in_the_perfect_crystal": -2}, "binding_energy_eV": {"r²SCAN": 1.03, "HSE06": 0.96, "dielectric-dependent r²SCAN hybrid": 1.01}, "agreement": "All find attraction. They span 0.07 eV, or 7% of their mean size.", "by_charge": {"+1": {"r²SCAN at the core": "leaves holes in a band", "r²SCAN in the perfect crystal": "4 Ge at 2.45–2.46 Å, 2.0 μB"}, "0": {"r²SCAN at the core": "5 Ge at 2.43–2.87 Å, 3.0 μB, and metastable, as freeing carriers to a band gains 0.25 eV", "r²SCAN in the perfect crystal": "4 Ge at 2.44–2.46 Å, 3.0 μB"}, "−1": {"r²SCAN at the core": "4 Ge at 2.47–2.48 Å, 4.0 μB", "r²SCAN in the perfect crystal": "4 Ge at 2.44–2.45 Å, 4.0 μB", "binding_eV": {"r²SCAN": 0.91, "HSE06": 1.02}}, "−2": {"r²SCAN at the core": "4 Ge at 2.46–2.51 Å, 5.0 μB, and metastable, as freeing carriers to a band gains 0.25 eV", "r²SCAN in the perfect crystal": "4 Ge at 2.44 Å, 5.0 μB"}}, "charge_levels": {"about": "Transitions between the charges that count, in eV above the perfect crystal's valence edge, so with no shallow, hydrogen-like ones. HSE06 has only the charges that r²SCAN makes stable, or nearly so, in or near its gap, at the core or in the crystal. The core's are given only within the window in which the clean core stays neutral, as judged by the clean array's bands and by opening a bond to trap two carriers.", "r²SCAN": {"crystal's_gap": 0.34, "in_the_perfect_crystal": {"0/−1": 0.13, "−1/−2": 0.29}, "window": [0.09, 0.23], "at_the_core": "none found", "binding_eV_with_the_Fermi_level_at_the_window's_ends": [0.87, 0.91]}, "HSE06": {"crystal's_gap": 0.77, "in_the_perfect_crystal": {"+1/0": 0.0, "0/−1": 0.16, "−1/−2": 0.33}, "window": [0.11, 0.61], "at_the_core": "none found", "binding_eV_with_the_Fermi_level_at_the_window's_ends": [0.96, 0.74]}}, "by_place": {"about": "r²SCAN's binding at each unlike place that it relaxed, with the charge 0 there and in the perfect crystal. It leaves out 2 where the defect didn't hold that charge or the other dislocation changed, which may be lower.", "columns": ["x from the core's middle (Å)", "y", "the clean site's volume (% over the crystal's)", "nearest atoms", "binding (eV)"], "rows": [[0.4, 0.9, 2.3, "5 Ge at 2.43–2.87 Å", 0.53], [-0.2, 0.9, 1.7, "5 Ge at 2.44–2.93 Å", 0.52], [-1.0, 4.0, -4.8, "4 Ge at 2.40–2.45 Å", 0.13], [11.2, -9.1, 0.1, "4 Ge at 2.45–2.47 Å", 0.05, "between the dislocations"]]}, "structures_in_r²SCAN": {"about": "Of the main states. Atoms are given in Å from the guest, with z along the line, and at the core y normal to {111}. The crystal's nearest neighbours are 2.46 Å apart. A Löwdin charge depends on its basis, and suits only a comparison of the two places.", "clean_core": {"period_ang": 8.03, "in_8.03_ang_of_line": {"rings_of_3_4_5_or_7_atoms": {"5": 3}, "atoms_without_their_four_usual_neighbours": {}}, "shortest_and_longest_bonds_ang": {"Ge–Ge": [2.41, 2.57]}, "least_and_greatest_bond_angle_deg": [90, 126]}, "at_the_core": {"ang_from_the_core's_middle": 2.1, "side": "level with its middle", "clean_site's_Voronoi_volume_percent_over_the_crystal's": 8.5, "clean_site's_neighbours": {"Ge": 4}, "electron's_potential_energy_at_the_clean_site_over_the_far_atoms'_eV": -0.02, "nearest_atoms": "4 Ge at 2.47–2.48 Å", "ang_off_its_site": 0.02, "host_atoms_that_moved_over_0.3_bonds": 0, "Lowdin_charge_e": 0.98, "moment_added_to_the_cell_muB": 4.0, "guest's_Hirshfeld_moment_muB": 3.98, "charge_correction_eV": 0.04, "atoms": ["Mn 0.00 0.00 0.00", "Ge -1.95 0.93 1.20", "Ge -0.31 -2.36 -0.67", "Ge 1.28 0.74 -1.98", "Ge 1.29 0.94 1.90", "Ge 0.93 -3.20 1.39", "Ge -1.96 3.29 0.41", "Ge 0.20 0.03 3.91", "Ge 3.55 0.01 1.79", "Ge 1.43 3.24 -1.90", "Ge 0.26 -0.03 -4.12", "Ge 0.33 4.14 0.15", "Ge -4.13 0.02 0.72", "Ge 3.57 -0.02 -2.22", "Ge -0.17 -2.41 3.46", "Ge 1.47 3.36 2.15", "Ge -2.61 -3.25 -0.92", "Ge 0.96 -3.33 -2.53", "Ge -1.97 1.06 3.70", "Ge 3.32 -2.45 1.56"]}, "in_the_perfect_crystal": {"nearest_atoms": "4 Ge at 2.44 Å", "ang_off_its_site": 0.0, "host_atoms_that_moved_over_0.3_bonds": 0, "Lowdin_charge_e": 1.01, "moment_added_to_the_cell_muB": 5.0, "guest's_Hirshfeld_moment_muB": 4.19, "charge_correction_eV": 0.16, "atoms": ["Mn 0.00 0.00 0.00", "Ge 1.16 -0.82 -1.98", "Ge 1.16 -0.82 1.98", "Ge -2.30 -0.82 0.00", "Ge 0.00 2.44 0.00", "Ge 0.04 -0.03 4.00", "Ge 0.04 -0.02 -4.00", "Ge -1.14 3.30 1.98", "Ge -3.49 -0.03 1.98", "Ge -2.35 -3.26 0.00", "Ge -3.49 -0.02 -1.98", "Ge 2.29 3.30 0.00", "Ge -1.14 3.30 -1.98", "Ge 1.18 -3.26 -2.03", "Ge 3.47 -0.03 2.04", "Ge 1.18 -3.26 2.04", "Ge 3.47 -0.03 -2.04"]}}, "notes_on_the_results": {"doubts": ["Our DFT code warned of gap_may_close in HSE06 and the dielectric-dependent r²SCAN hybrid."]}, "run_times": ["r²SCAN relaxation of the host alone in the dipole's cell, with a search for lower electronic states, in our DFT code (576 atoms): 397 s on 32 vCPUs (AMD EPYC).", "a search of a defect's sites and shapes, with the learned potential PET-OMat, 2 runs (576 atoms): 162 to 288 s each on 16 vCPUs (AMD EPYC).", "r²SCAN relaxation of the defect in the dipole's cell, with a search for lower electronic states, in our DFT code, 21 runs (576 atoms): 49 to 88 s each on one H100.", "relaxations with a learned potential, and not DFT, 8 runs (576 atoms): 5 to 11 s each on one shared H100.", "r²SCAN relaxation of the host after the guest has left, in the dipole's cell, with a search for lower electronic states, in our DFT code (576 atoms): 29 s on one H100.", "HSE06 single point of the defect in the dipole's cell, with a search for lower electronic states, in our DFT code, 3 runs (576 atoms): 78 to 137 s each on one H100.", "HSE06 single point of the host alone in the dipole's cell, with a search for lower electronic states, in our DFT code (576 atoms): 48 s on one H200.", "r²SCAN relaxation of carriers that the clean core traps, in the dipole's cell, with a search for lower electronic states, in our DFT code, 2 runs (576 atoms): 408 to 462 s each on 32 vCPUs (AMD EPYC).", "dielectric-dependent r²SCAN hybrid single point of the defect in the dipole's cell, with a search for lower electronic states, in our DFT code (576 atoms): 165 s on one H100.", "dielectric-dependent r²SCAN hybrid single point of the host alone in the dipole's cell, with a search for lower electronic states, in our DFT code (576 atoms): 66 s on one H200.", "r²SCAN relaxation of the host alone in the perfect supercell, with a search for lower electronic states, in our DFT code (576 atoms): 359 s on 32 vCPUs (AMD EPYC).", "r²SCAN relaxation of the defect in the perfect supercell, with a search for lower electronic states, in our DFT code, 5 runs (576 atoms): 49 to 90 s each on one H100.", "HSE06 single point of the defect in the perfect supercell, with a search for lower electronic states, in our DFT code, 4 runs (576 atoms): 81 to 157 s each on one H100.", "HSE06 single point of the host alone in the perfect supercell, with a search for lower electronic states, in our DFT code (576 atoms): 46 s on one H200.", "dielectric-dependent r²SCAN hybrid single point of the defect in the perfect supercell, with a search for lower electronic states, in our DFT code (576 atoms): 177 s on one H100.", "dielectric-dependent r²SCAN hybrid single point of the host alone in the perfect supercell, with a search for lower electronic states, in our DFT code (576 atoms): 62 s on one H200."]}